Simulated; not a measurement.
{"formula": "Ge2Br3F", "space_group": "C2/m", "property": "relaxed structure and formation energy", "method": {"name": "r²SCAN+rVV10", "program": "dft", "known_error": "On crystals of molecules or chains in our tests, it missed measured formation enthalpies by 0.07 eV per atom and volumes by 3% on average. Its competing phases and elements may have used any of our builds. Put on one zero, their energies agreed within 0.13 meV per atom in nine of ten, but about one magnetic run in fifty ended in another state."}, "notes": ["The hull is built from a list of measured and predicted phases of these elements, in the same method. Most of those were relaxed by a learned potential and then loosely by DFT, which in a few left the potential's cell as it was.", "A label such as Ge1 counts that element's sites, in the structure's order.", "Our list of phases has no other structure of this formula, so none was compared.", "The gap of a halide in r²SCAN+rVV10 is typically 25 to 35% too narrow, by our tests."], "caution": "Some of these results are doubtful; see the notes after them.", "values": {"formation_energy_eV_per_atom": -0.906, "energy_above_hull_meV_per_atom": 72, "cohesive_energy_eV_per_atom": 3.15, "band_gap_eV": 2.71, "gap_is_direct": false, "least_direct_gap_eV": 2.82, "density_g_per_cm3": 3.87, "volume_Å3_per_atom": 28.87, "magnetic_order": "none", "dimensions_of_bonding": 1, "is_polar": false, "nearest_neighbours_Å": {"Ge–F": 1.83, "Ge–Br": 2.48}, "neighbours": {"Ge1": "3 Br (1 at 2.48 and 2 at 2.64 Å) and 2 F at 2.63 Å", "Ge2": "1 F at 1.83 Å and 4 Br (2 at 2.69 and 2 at 3.01 Å)", "Br1": "3 Ge (1 at 2.48 and 2 at 3.01 Å)", "Br2": "2 Ge at 2.69 Å (94° apart)", "Br3": "2 Ge at 2.64 Å (96° apart)", "F": "3 Ge (1 at 1.83 and 2 at 2.63 Å)"}, "shortest_distances_of_other_pairs_Å": {"Ge–Ge": 3.93}, "lowest_mixture_of_other_formulas": [{"formula": "GeBr2", "space_group": "P2_1/c", "share_of_atoms": 0.75, "formation_energy_eV_per_atom": -0.563, "structure_is_from": "the Materials Project"}, {"formula": "Ge3F8", "space_group": "P2_1/c", "share_of_atoms": 0.229, "formation_energy_eV_per_atom": -2.425, "structure_is_from": "the Materials Project"}, {"formula": "Ge", "share_of_atoms": 0.021}], "energy_above_that_mixture_meV_per_atom": 72}, "structure": {"cell": {"a": 21.256, "b": 3.927, "c": 8.977, "beta": 112.41}, "sites": [["Ge", "4i", 0.0966, 0, 0.3282], ["Ge", "4i", 0.3603, 0, 1.0118], ["Br", "4i", 0.0294, 0, 0.8093], ["Br", "4i", 0.2218, 0, 0.1596], ["Br", "4i", 0.403, 0, 0.4744], ["F", "4i", 0.4013, 0, 0.8652]], "relaxed_in": "r²SCAN+rVV10", "before_relaxation": {"source": "a calculated one from the Alexandria database", "space_group": "C2/m", "cell": {"a": 20.285, "b": 3.993, "c": 10.711, "beta": 111.91}, "sites": [["Ge", "4i", 0.085, 0, 0.2695], ["Ge", "4i", 0.3538, 0, 0.9985], ["Br", "4i", 0.0501, 0, 0.8019], ["Br", "4i", 0.2276, 0, 0.1607], ["Br", "4i", 0.3942, 0, 0.5538], ["F", "4i", 0.4124, 0, 0.8975]]}}, "notes_on_the_results": {"notes": ["DFT reaches this structure both by itself and after a learned potential has taken the relaxation's first steps. No distortion of lower symmetry was looked for, except any that an order of spins or orbitals brings, so the crystal may be unstable against one.", "The crystal's relaxation moved far from the starting structure.", "Through its 3 Br and 2 F, Ge1 shares edges with 2 Ge, and corners with 4 Ge (Ge–F/Br–Ge 127 to 138°). Through its 4 Br and 1 F, Ge2 shares edges with 2 Ge, and corners with 4 Ge (Ge–F/Br–Ge 127 to 138°).", "The strongest bonds, judged by their lengths, form chains, and the shortest contact between those is Ge–Br at 3.01 Å.", "The formation energy is relative to diamond Ge, solid Br₂ and F₂ molecules.", "No moments survive from a start with parallel spins.", "The band gap is indirect, from a point near k = (0, 0.13, 0.5) to Γ. The least direct gap lies at Γ. Here k is in the reciprocal axes of the conventional cell."]}, "run_times": {"relaxation_and_ground_state": ["The learned potential PET-MAD, first guess at the structure, which DFT may not use (12 atoms): 15 s on 4 vCPUs (Intel Xeon).", "r²SCAN+rVV10 single point, 2 runs (12 atoms, 24 k-points, spin-polarised): 11 to 12 s each on 4 vCPUs (Intel Xeon).", "r²SCAN+rVV10 relaxation, 2 runs (12 atoms): 6 s (120 k-points, 2 steps) and 12 s (24 k-points, 10 steps) on 16 vCPUs.", "r²SCAN+rVV10 relaxation, 2 runs (12 atoms, 15 k-points): 14 s (7 steps) and 33 s (13 steps) on 4 vCPUs (Intel Xeon).", "r²SCAN+rVV10 single point with band energies (12 atoms, 36 k-points, bands at 61 k-points): 4 s on 16 vCPUs (AMD EPYC).", "r²SCAN+rVV10 single point with band energies (12 atoms, 36 k-points, bands at 13 k-points): 9 s on 4 vCPUs (Intel Xeon).", "Together these used 12 vCPU-minutes."]}}